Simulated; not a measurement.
{"material": "amorphous SiO₂/largely crystalline HfO₂ with an oxide layer of Tm, at 10.9×10¹⁴ cations/cm²", "family": "thinner and thicker dipole layers between amorphous silica and largely crystalline hafnia", "design": {"dopant": "Tm", "codopant": null, "share": 50, "cations": 12}, "added_cations_1e14_per_cm2": {"Tm": 10.88}, "method": "Learned potentials made this structure. NEP89 quenched the two films, and PET-MAD relaxed them, and then, with every mass set to 25 u, melted the middle of the stack at 5000 K, held it at 3200 K for 4.5 ps, cooled it to 1400 K in 9 ps and then to 100 K, and relaxed it. r²SCAN in our DFT code at 500 eV (PAW, Γ point, dipole correction) then relaxed it for up to 12 steps, towards 0.12 eV/Å. Atoms tagged 0 stayed where the potentials put them, and those tagged 2 moved as one body. The undoped stacks' and crystalline oxides' values were calculated beforehand in our DFT code, with the same PAW files. A threshold shift is the vacuum step of a blank, which is the same stack with a layer of HfO₂, less this stack's. The learned potential is poor for open 4f shells, so it melted Lu in place of Tm, and only the DFT relaxation tells the two apart. There Tm is trivalent, with its 4f electrons held in the core, so their levels are left out of the gap. The blank's layer has as many cations as this one. What HSE06 adds to the blank is taken from a blank with eight. No cell was tested for whether bonds still join the silica to the hafnia.", "check_against_measurements": "At this dose the method failed its check. With La, Al and Y, mean shifts from the blank were 0.37 V off, where predicting no shift gives 0.29, though the three came out in the measured order. From the stack with no layer, which wasn't the check's zero, they were 0.20 V off. The measured values were interpolated or scaled from other doses, and the other elements and quantities are unchecked at this one. No measured shift was compared for Tm.", "limits": "There is no silicon channel, gate metal or fixed charge, and the layer was put at the interface by hand. The potentials have no explicit long-range electrostatics. PET-MAD's energies favour large dipoles more than r²SCAN's do, so it probably exaggerates differences between layers. The slab's free faces can set its gap. The melt's height is fixed by an assumed volume for each oxide, which the added thickness mostly repeats.", "note": "This is one small glass. Its step scatters from glass to glass by 0.6 to 1.2 V, depending on the layer, so only the mean of many is a prediction. A state's shares are as our DFT code divides it among the atoms, and another division would give other shares.", "caution": "Some of these results are doubtful; see the notes after them.", "zero_of_the_shifts": "The blank only adds HfO₂ to HfO₂, which should shift nothing, yet its vacuum step lies 0.41 ± 0.05 V from that of the stack with no layer, for an unknown cause. So the zero of these shifts is unsure by about that much, and those from the blank were mostly more negative than the measured ones. This layer's mean shift is negative from the blank and positive from the stack with no layer, so the calculation doesn't show which way it moves a threshold.", "threshold_shift_of_all_cells_V": {"mean": -0.392, "standard_error": 0.08, "cells": 128, "mean_from_the_stack_with_no_layer": 0.018}, "r2SCAN": {"vacuum_step_hafnia_less_silica_eV": 0.666, "slab_gap_eV": 3.752, "highest_filled_state_shares": {"O": 0.95, "Si": 0.0, "Hf": 0.02, "Tm": 0.02}, "lowest_empty_state_shares": {"O": 0.69, "Si": 0.28, "Hf": 0.0, "Tm": 0.02}, "threshold_shift_V": -1.227, "largest_force_left_eV_per_angstrom": 0.112, "dopants": {"Tm": {"effective_coordination_number": 5.35, "oxygen_bond_angstrom": 2.221, "share_of_its_oxygens_on_Si": 0.42, "share_of_its_oxygens_on_Hf": 0.5}}, "Si_O_Si_bridges": 42, "oxygens_on_one_Si": 12, "O_O_bonds": 0}, "structure_from_the_learned_potentials": {"cell_angstrom": [10.5, 10.5, 31.0], "elements": "O O Si Si Si O O O Si O O Si O O Si O Si O Si Si O O O O O Si O Si O O O O Si O Si Si O O Si O O O O Si O O O O O O Si O O Si O O O O O O Si O Si O Si Si O O O Si Si O O O O O O O Hf O O Hf O Hf O Hf Hf O Hf O Hf Hf O O Hf O O O Hf O O O O O O Hf O O Hf O O Hf O O Hf O Hf O Hf O Hf Hf Hf O Hf O Hf O O O Hf O O O O O O O O O Hf O O Hf Tm O O O O Tm O Tm O Tm O O Tm Tm O O Tm Tm O O Tm O Tm O Tm O O O O Tm", "tags": "111000111001100110111010000111100000001000100111101011110011111010111000221111211121221112211211222122211221112111112111122122111212121122111112111111111111111111111111111111", "positions_angstrom": [[5.749, 10.389, 11.28], [9.974, 1.109, 10.192], [0.699, 5.196, 11.136], [5.177, 0.056, 7.139], [10.236, 8.836, 7.525], [8.065, 0.122, 8.839], [3.041, 5.855, 15.422], [2.334, 10.069, 10.698], [6.713, 3.255, 11.209], [1.141, 4.42, 7.919], [4.697, 5.555, 5.959], [0.102, 2.324, 11.006], [7.981, 4.08, 10.603], [2.021, 5.082, 5.554], [1.091, 3.98, 6.353], [3.131, 0.238, 13.244], [3.223, 10.212, 14.928], [6.965, 6.523, 7.102], [9.182, 10.215, 9.909], [4.783, 5.025, 9.729], [1.22, 6.165, 9.918], [5.476, 10.496, 8.702], [8.14, 6.577, 9.616], [4.266, 1.364, 6.74], [8.49, 2.088, 7.11], [3.159, 6.142, 6.085], [2.283, 10.496, 5.769], [5.51, 0.856, 10.048], [0.152, 3.825, 10.432], [1.734, 1.996, 10.973], [4.928, 6.561, 10.272], [9.384, 10.019, 6.729], [2.674, 8.983, 6.283], [4.204, 9.258, 6.86], [2.622, 1.268, 6.753], [8.585, 3.684, 6.766], [8.774, 4.814, 7.946], [2.877, 6.382, 7.672], [2.541, 0.984, 9.922], [6.706, 0.15, 6.533], [2.934, 7.616, 5.401], [1.292, 8.655, 7.114], [8.972, 1.836, 14.879], [8.154, 0.487, 7.26], [1.854, 2.555, 6.174], [8.403, 9.651, 11.206], [3.227, 4.628, 9.526], [6.726, 2.944, 12.795], [1.786, 4.914, 12.308], [9.471, 7.399, 7.333], [9.99, 2.756, 14.077], [7.084, 4.106, 6.175], [7.433, 5.818, 12.339], [6.957, 9.588, 12.026], [6.616, 2.013, 10.173], [6.383, 8.078, 11.912], [10.009, 3.853, 5.92], [5.543, 4.683, 8.322], [1.438, 8.76, 13.032], [9.799, 5.908, 11.625], [8.268, 5.641, 10.969], [4.708, 6.214, 12.937], [2.613, 9.508, 12.218], [2.164, 1.002, 8.312], [5.01, 7.272, 11.752], [2.068, 5.464, 8.735], [10.014, 2.327, 12.488], [4.036, 1.541, 10.174], [5.334, 4.111, 10.948], [8.352, 6.4, 7.965], [6.032, 5.204, 6.849], [10.206, 9.215, 9.106], [9.392, 3.312, 23.955], [1.886, 10.173, 23.336], [9.99, 1.714, 21.969], [5.599, 7.83, 17.064], [1.841, 6.314, 19.553], [4.508, 5.024, 17.916], [3.328, 8.573, 23.784], [9.688, 9.506, 16.704], [6.746, 9.149, 21.334], [8.203, 8.592, 19.818], [9.97, 8.656, 25.599], [5.798, 3.682, 22.453], [1.916, 1.578, 25.261], [3.097, 1.536, 23.598], [0.411, 8.674, 15.181], [5.019, 5.649, 22.696], [0.426, 3.079, 18.153], [4.146, 3.355, 23.75], [8.703, 1.393, 23.75], [0.719, 0.032, 21.471], [3.499, 7.957, 21.885], [6.827, 4.729, 24.495], [5.915, 10.441, 22.712], [4.075, 3.504, 14.291], [9.783, 7.006, 23.714], [7.229, 7.719, 25.526], [5.954, 6.593, 24.574], [0.405, 1.132, 17.868], [9.897, 10.148, 23.459], [1.521, 3.528, 23.461], [1.997, 8.624, 25.414], [6.826, 1.904, 22.892], [4.584, 1.001, 21.64], [0.643, 6.899, 25.174], [1.74, 6.788, 23.476], [2.102, 1.771, 21.85], [6.14, 6.375, 18.418], [9.026, 8.241, 14.54], [1.909, 5.003, 25.484], [3.475, 1.719, 20.133], [10.157, 5.099, 22.024], [9.589, 6.966, 20.336], [8.604, 5.214, 20.29], [8.76, 2.441, 17.75], [8.736, 5.216, 23.716], [4.618, 6.67, 19.812], [0.748, 3.38, 21.521], [2.104, 3.491, 17.026], [3.341, 5.057, 19.764], [3.04, 5.149, 23.775], [0.528, 3.361, 25.155], [7.515, 4.885, 18.527], [8.399, 8.516, 24.121], [9.912, 1.396, 25.443], [8.827, 0.483, 17.819], [2.393, 5.025, 21.698], [0.736, 8.622, 21.507], [7.396, 10.309, 24.119], [0.976, 6.722, 21.346], [9.933, 5.187, 25.496], [7.154, 0.064, 16.372], [5.413, 8.364, 23.337], [7.42, 6.939, 23.07], [2.023, 3.24, 19.726], [3.958, 6.739, 24.836], [4.324, 10.497, 24.022], [2.064, 0.223, 19.933], [10.197, 4.621, 17.074], [5.475, 7.34, 21.58], [7.021, 6.762, 20.286], [4.621, 3.583, 20.78], [0.704, 10.246, 25.049], [8.988, 6.287, 13.829], [1.705, 10.328, 15.503], [7.385, 5.92, 15.28], [7.048, 10.122, 13.503], [3.416, 9.364, 17.825], [2.676, 6.851, 13.611], [7.233, 10.157, 18.861], [1.329, 9.735, 18.069], [9.546, 4.289, 14.409], [1.147, 4.834, 15.588], [3.545, 8.592, 14.886], [10.004, 3.764, 19.878], [4.183, 3.199, 16.604], [2.67, 2.844, 13.033], [1.106, 2.844, 14.412], [7.591, 4.455, 21.858], [5.272, 10.34, 17.612], [7.632, 8.415, 16.125], [7.926, 7.621, 18.088], [4.381, 0.651, 15.602], [5.944, 4.703, 13.979], [1.295, 7.894, 16.782], [6.904, 1.367, 14.665], [6.312, 3.265, 15.725], [3.424, 7.46, 16.818], [4.419, 1.707, 18.352], [0.62, 6.671, 14.442], [9.761, 9.945, 19.633], [3.702, 8.287, 11.957], [8.156, 4.133, 16.574]]}, "structure_after_r2SCAN": {"cell_angstrom": [10.5, 10.5, 31.0], "elements": "O O Si Si Si O O O Si O O Si O O Si O Si O Si Si O O O O O Si O Si O O O O Si O Si Si O O Si O O O O Si O O O O O O Si O O Si O O O O O O Si O Si O Si Si O O O Si Si O O O O O O O Hf O O Hf O Hf O Hf Hf O Hf O Hf Hf O O Hf O O O Hf O O O O O O Hf O O Hf O O Hf O O Hf O Hf O Hf O Hf Hf Hf O Hf O Hf O O O Hf O O O O O O O O O Hf O O Hf Tm O O O O Tm O Tm O Tm O O Tm Tm O O Tm Tm O O Tm O Tm O Tm O O O O Tm", "tags": "111000111001100110111010000111100000001000100111101011110011111010111000221111211121221112211211222122211221112111112111122122111212121122111112111111111111111111111111111111", "positions_angstrom": [[5.962, 10.646, 11.321], [10.052, 1.203, 9.937], [0.753, 5.239, 11.128], [5.177, 0.056, 7.139], [10.236, 8.836, 7.525], [8.065, 0.122, 8.839], [3.214, 5.988, 15.245], [2.333, 10.09, 10.548], [6.762, 3.317, 11.043], [1.141, 4.42, 7.919], [4.697, 5.555, 5.959], [0.114, 2.356, 10.892], [8.026, 4.159, 10.476], [2.021, 5.082, 5.554], [1.091, 3.98, 6.353], [3.289, 0.34, 13.007], [3.43, 10.296, 14.713], [6.965, 6.523, 7.102], [9.244, 10.287, 9.873], [4.772, 5.058, 9.698], [1.266, 6.213, 9.9], [5.476, 10.496, 8.702], [8.155, 6.652, 9.573], [4.266, 1.364, 6.74], [8.49, 2.088, 7.11], [3.159, 6.142, 6.085], [2.283, 10.496, 5.769], [5.569, 0.934, 10.001], [0.197, 3.882, 10.408], [1.746, 2.036, 10.898], [4.932, 6.624, 10.092], [9.384, 10.019, 6.729], [2.674, 8.983, 6.283], [4.204, 9.258, 6.86], [2.622, 1.268, 6.753], [8.585, 3.684, 6.766], [8.774, 4.814, 7.946], [2.877, 6.382, 7.672], [2.57, 1.029, 9.885], [6.706, 0.15, 6.533], [2.934, 7.616, 5.401], [1.292, 8.655, 7.114], [8.984, 1.956, 14.768], [8.154, 0.487, 7.26], [1.854, 2.555, 6.174], [8.548, 9.83, 11.251], [3.227, 4.61, 9.51], [6.811, 2.949, 12.601], [1.844, 4.957, 12.276], [9.471, 7.399, 7.333], [10.028, 2.744, 13.852], [7.084, 4.106, 6.175], [7.479, 5.9, 12.237], [7.074, 9.644, 11.988], [6.604, 2.16, 9.914], [6.49, 8.198, 11.538], [10.009, 3.853, 5.92], [5.543, 4.683, 8.322], [1.56, 8.867, 12.862], [9.843, 5.979, 11.525], [8.32, 5.699, 10.895], [4.831, 6.372, 12.735], [2.724, 9.594, 12.051], [2.164, 1.002, 8.312], [5.103, 7.394, 11.531], [2.068, 5.464, 8.735], [9.878, 2.208, 12.295], [4.068, 1.566, 10.185], [5.367, 4.188, 10.924], [8.352, 6.4, 7.965], [6.032, 5.204, 6.849], [10.206, 9.215, 9.106], [9.695, 3.689, 23.526], [2.189, 10.549, 22.907], [10.282, 2.085, 21.543], [5.764, 8.142, 16.711], [2.237, 6.717, 19.089], [4.736, 5.338, 17.566], [3.631, 8.95, 23.356], [9.828, 9.773, 16.268], [7.1, 9.491, 20.966], [8.495, 8.904, 19.407], [10.273, 9.033, 25.171], [6.128, 4.056, 22.068], [2.22, 1.954, 24.832], [3.4, 1.913, 23.169], [0.573, 8.825, 14.919], [5.332, 6.033, 22.267], [0.659, 3.316, 17.797], [4.449, 3.731, 23.322], [9.006, 1.77, 23.322], [1.008, 0.402, 21.071], [3.812, 8.339, 21.45], [7.13, 5.105, 24.067], [6.219, 10.806, 22.297], [4.175, 3.639, 14.068], [10.086, 7.383, 23.285], [7.532, 8.096, 25.097], [6.257, 6.969, 24.146], [0.563, 1.418, 17.363], [10.2, 10.524, 23.031], [1.824, 3.905, 23.033], [2.3, 9.001, 24.986], [7.116, 2.273, 22.469], [4.863, 1.318, 21.204], [0.946, 7.276, 24.746], [2.043, 7.165, 23.047], [2.39, 2.152, 21.44], [6.476, 6.711, 17.996], [9.219, 8.384, 14.17], [2.212, 5.38, 25.055], [3.739, 2.074, 19.742], [10.467, 5.487, 21.608], [9.939, 7.29, 19.849], [8.913, 5.559, 19.873], [8.928, 2.71, 17.619], [9.039, 5.593, 23.287], [4.958, 7.019, 19.391], [1.042, 3.758, 21.111], [2.302, 3.607, 16.624], [3.685, 5.406, 19.439], [3.343, 5.526, 23.347], [0.831, 3.738, 24.727], [7.805, 5.195, 18.151], [8.702, 8.892, 23.692], [10.215, 1.772, 25.014], [9.008, 0.775, 17.421], [2.686, 5.412, 21.281], [1.027, 8.988, 21.084], [7.699, 10.686, 23.69], [1.288, 7.102, 20.884], [10.236, 5.563, 25.067], [7.296, 0.344, 16.117], [5.716, 8.741, 22.909], [7.723, 7.31, 22.642], [2.335, 3.623, 19.313], [4.261, 7.116, 24.407], [4.627, 10.873, 23.594], [2.288, 0.631, 19.5], [10.418, 4.742, 16.619], [5.802, 7.72, 21.161], [7.349, 7.105, 19.874], [4.927, 3.923, 20.404], [1.007, 10.622, 24.62], [9.147, 6.38, 13.69], [1.92, 10.493, 15.263], [7.506, 6.033, 15.072], [7.057, 9.958, 13.54], [3.592, 9.576, 17.517], [2.849, 7.003, 13.489], [7.456, 10.429, 18.541], [1.513, 10.049, 17.685], [9.682, 4.316, 14.058], [1.364, 4.821, 15.119], [3.698, 8.69, 14.651], [10.31, 4.123, 19.493], [4.389, 3.508, 16.37], [2.866, 2.748, 12.854], [1.161, 2.745, 14.066], [7.906, 4.817, 21.446], [5.47, 10.504, 17.349], [7.768, 8.769, 15.655], [8.152, 7.958, 17.652], [4.657, 0.722, 15.253], [6.069, 4.858, 13.758], [1.458, 8.131, 16.527], [6.833, 1.492, 14.417], [6.447, 3.414, 15.437], [3.536, 7.548, 16.774], [4.664, 1.964, 17.972], [0.767, 6.77, 14.242], [10.034, 10.26, 19.194], [3.839, 8.434, 11.729], [8.334, 4.23, 16.276]]}, "notes_on_the_results": {"known_limit": "Where our DFT code holds a lanthanide's 4f shell in the core, it uses pslibrary's PAW files with an added f projector. That projector was set by agreement with VASP, so a repeat in VASP isn't wholly independent. "}, "run_times": ["melt and quench of 2 cells with the learned potential PET-MAD, 64 runs (174 atoms): 3,238 to 5,021 s each on 4 vCPUs (AMD EPYC).", "r²SCAN relaxation in our DFT code, 128 runs (174 atoms): 156 to 1,093 s each on 16 vCPUs (AMD EPYC, Intel Xeon).", "HSE06 single point in our DFT code, 4 runs (174 atoms): 609 to 1,750 s each on 16 vCPUs (AMD EPYC, Intel Xeon)."]}